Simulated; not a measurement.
{"formula": "BiOI", "space_group": "P4/nmm", "property": "the electronic and static permittivities, Born charges and optical vibrations at Γ", "method": {"name": "the dielectric response, starting from the crystal as relaxed in PBE+D3", "program": "our DFT code", "run_in": "PBE+D3", "as_run": ["Our DFT code calculated the response to a field and the vibrations at Γ by perturbation theory in PBE+D3, for the relaxed crystal."], "by_quantity": ["birefringence: PBE+D3, of the electrons alone, at long wavelengths; in size", "refractive index: PBE+D3, of the electrons alone, at long wavelengths"], "in_general": "Perturbation theory gives the electronic permittivity and, except in most magnets, the Born charges. Where it can't take the ground state's functional, another stands in. Harmonic vibrations give the ions' part. Against measurements, r²SCAN's electronic permittivity was typically 5% off (HSE06's 2%), at worst 31% high or 66% low, and the top frequency 3%. Across 120 crystals, r²SCAN's static permittivity was typically 4% off below 20, and 21% above. Our DFT code gives the electrons' response and force constants. A repeat uses VASP. Our own scripts take slopes where runs give only forces or Berry phases, impose symmetry and sum rules, find the modes, and apply Gonze and Lee's formulas."}, "notes": ["Our DFT code calculated the response to a field and the vibrations at Γ by perturbation theory in PBE+D3, for the relaxed crystal."], "structure": {"origin_choice": 2, "cell": {"a": 4, "c": 9.142}, "sites": [["Bi", "2c", 0.25, 0.25, 0.1353], ["O", "2a", 0.75, 0.25, 0], ["I", "2c", 0.25, 0.25, 0.6643]], "relaxed_in": "PBE+D3", "starting_structure": "a measured one from the Crystallography Open Database"}, "values": {"electronic_permittivity": 7.88, "static_permittivity": 45.2, "refractive_index": 2.807, "birefringence": 0.465, "lowest_optical_vibration_at_Γ_in_cm⁻¹": 51, "highest_vibration_at_Γ_without_the_longitudinal_shift_in_cm⁻¹": 428, "highest_vibration_at_Γ_with_the_longitudinal_shift_in_cm⁻¹": 475}, "notes_on_the_results": {"notes": ["Electronic permittivity ε∞, with the ions held: 8.72 in the plane of a and b and 6.19 along c, with a mean of 7.88. Well below the gap and above the vibrations, the mean gives a refractive index of 2.807, and the birefringence is 0.465, with the lower index for a field along c.", "Born charges in e, as means over directions: Bi +5.10 (principal values +3.39, +5.96 and +5.96), O −3.34 (principal values −3.83, −3.83 and −2.38), I −1.76 (principal values −2.13, −2.13 and −1.01).", "Static permittivity, with the ions free and the cell held: 63.1 in the plane of a and b and 9.55 along c, with a mean of 45.2. Of the 37.3 that the ions add to the mean, 29.2 comes from the vibration at 51 cm⁻¹ (kinetic energy 62% I and 38% Bi) and 7.02 from that at 247 cm⁻¹ (95% O). The polar vibrations' mean frequency, weighted by what each adds and taken over inverse squares, is 57 cm⁻¹.", "Optical vibrations at Γ, without the longitudinal shift, in cm⁻¹: 51* (×2), 62 (×2), 64 (×2), 89, 93*, 151, 247* (×2), 350, 396 (×2), 428*. Those marked * are infrared-active. The lowest one's kinetic energy is 62% I and 38% Bi, and the highest one's 95% O. With the field that a long polar wave brings, the highest frequency in any direction is 475 cm⁻¹."]}, "run_times": {"this_calculation": ["Our DFT code, PBE+D3 DFPT Γ-point phonons, permittivity and Born charges with their ground state (6 atoms, 100 k-points, 400-point k-mesh for the field's response in a reduced basis): 83 s on 4 vCPUs (AMD EPYC)."]}}